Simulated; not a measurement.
{"step": "OSiO* → SiO* + O*", "face": "Ru(0001)", "about": "Part of a survey of atoms and small clusters of C, B, Si and P, some with N or O, which a precursor or co-reactant might leave in the thermal atomic layer deposition of Ru on itself. The slab was cut from the crystal at rev-vdW-DF2's lattice (a = 2.711, c = 4.276 Å), and is 6.4 Å thick, with its lowest 50% of atoms held. In rev-vdW-DF2's tests of this slab with Cl, CO and an adatom, a finer k-mesh than the energies' moved an energy of adsorption by up to 0.01 eV (0.5%), a wider cell (where the site was the same) by 0.01 eV (0.6%), and more held layers by 0.07 eV (3.3%), where the percentages are of those energies' mean size.", "method": "Plane-wave PAW DFT in our DFT code. rev-vdW-DF2 made the structures and vibrations, from starts that learned potentials proposed, and r²SCAN+rVV10, optB88-vdW and RPBE are single points on those structures. optB88-vdW is close kin to rev-vdW-DF2, so their agreement shows little, and RPBE has no dispersion, so it binds large fragments too weakly. A star marks what is adsorbed. Each fragment is alone in its cell on a clean face, where a film that grows is crowded and rough. Energies are electronic, with no zero-point energy unless they say so. The slab is Ru64, with its lowest 32 atoms held, in a cell of 1.02 nm² by 22.5 Å, with a dipole correction. Its k-mesh is 2×2 shifted for structures and 3×3 shifted for energies, which are extrapolated from a Gaussian smearing of 0.2 eV. Each energy had a search for lower electronic states. rev-vdW-DF2's also tested for a magnet, and the other methods have spin only where it found one. Wavenumbers are with the slab held still, so by the reduced mass the stretch of a bond to one of its atoms is too low, by up to about half where that atom is much the lighter. Reactants and products are each at their lowest found, and apart, from runs that aren't among those timed here. Atoms count as bonded within 1.22 times the sum of their covalent radii plus 0.1 Å, and hollows of different stacking aren't told apart.", "search": "The learned potential PET-MAD began 18 scans and 40 guesses with the bonds half made, and refined the lowest, which it also tried at 24 other places. Another learned potential climbed from 32 copies of the lowest tops. DFT tried 2 of the lowest paths, and a lower one may exist. Moves between sites and conformers are taken to be faster than the step. One calculator jumped between all these structures, which is the likely cause of any warning on its trajectory's energy.", "known_errors": ["Against 15 barriers of small molecules on Ru, Rh, Ir and NiAl, derived from measurements (three are those of functionals that match molecular beams, one of them RPBE), the mean absolute error was 0.41 eV (46% of the mean size) in rev-vdW-DF2, 0.50 (55%) in r²SCAN+rVV10, 0.35 (39%) in optB88-vdW and 0.16 (18%) in RPBE. On average rev-vdW-DF2 put the 7 from the gas 0.56 eV (77%) too low, the 5 splittings on the surface 0.29 eV (31%) too low and the 3 recombinations 0.28 eV (22%) too high. In rev-vdW-DF2, 29 differences between them of over 0.2 eV (0.87 on average) were 58% off, and 86% had the right sign. So rev-vdW-DF2 missed our pass mark (0.2 eV and 25%, with differences under 50% off and 85% right in sign). RPBE met it. Trends between faces are barely tested. No measured case had a halogen, a precursor or a large ligand, or was on Mo or a silicide.", "No measured case had B, Si, P, a bare cluster or a C–C scission, and the error in an energy of formation grows with each atom.", "A random 162 steps were searched again on PET-MAD alone, about three times as hard and from another seed. In rev-vdW-DF2 its top was over 0.1 eV lower (about 14% of a typical barrier) in 24, and that much higher in 11. Only 10 of the lower ones were converged saddles that lead to the products, and those were at most 0.5 eV lower.", "As a test of the program alone, VASP made r²SCAN+rVV10 single points on the same structures for 1099 steps of smaller fragments without spin. Its barriers differed from our DFT code's by a mean 0.004 eV (0.6% of their mean size), and by at most 0.03."], "outcome": "The top is a saddle that was converged on DFT's forces, with a negative curvature along its mode. DFT relaxations from its two sides gave the structures before and after it. Those could stop at 0.05 eV/Å, so either may be a shelf and no true minimum.", "top_above_the_reactants_eV": {"rev-vdW-DF2": 0.72, "r²SCAN+rVV10": 0.85, "optB88-vdW": 0.73, "RPBE": 0.6, "range": "0.25 eV, 34% of their mean size (0.13 eV without RPBE)"}, "reaction_energy_eV": {"rev-vdW-DF2": -0.19, "r²SCAN+rVV10": -0.19, "optB88-vdW": -0.15, "RPBE": -0.05, "range": "0.14 eV, 97% of their mean size (0.04 eV without RPBE)", "signs": "agree"}, "rates": {"about": "By transition-state theory, at kT/h over the highest in free energy of the top and the two sides, with no tunnelling, diffusion or count of equivalent paths. Where two fragments meet, a constant is per site, and is to be multiplied by both coverages. The adsorbate's atoms vibrate harmonically on a rigid slab, with imaginary modes and those under 50 cm⁻¹ raised to that, which understates the entropy of what is loosely bound.", "°C": [200, 300, 400], "forward": {"rev-vdW-DF2_zero_point_change_to_the_top_eV": -0.04, "rev-vdW-DF2_prefactor_over_the_top_at_300_°C_per_s": "2.1e+13", "log10_rate_constant_per_s": {"rev-vdW-DF2": [6.0, 7.3, 8.3], "r²SCAN+rVV10": [4.6, 6.2, 7.3], "optB88-vdW": [5.9, 7.2, 8.2], "RPBE": [7.3, 8.4, 9.1], "range": [2.7, 2.2, 1.8], "range_without_RPBE": [1.4, 1.1, 1.0]}}, "backward": {"rev-vdW-DF2_zero_point_change_to_the_top_eV": -0.02, "rev-vdW-DF2_prefactor_over_the_top_at_300_°C_per_s": "2.6e+13", "log10_rate_constant_per_s": {"rev-vdW-DF2": [3.9, 5.6, 6.8], "r²SCAN+rVV10": [2.5, 4.5, 5.8], "optB88-vdW": [4.2, 5.9, 7.0], "RPBE": [6.7, 7.9, 8.8], "range": [4.2, 3.4, 3.0], "range_without_RPBE": [1.7, 1.4, 1.2]}}}, "in_rev-vdW-DF2": {"apart": {"OSiO*": "O to 1 Ru (×2); Si to 3 Ru", "O*": "O to 3 Ru", "SiO*": "O to 1 Ru; Si to 3 Ru"}, "along_the_path": {"before": {"eV_against_the_top_on_the_structures_mesh": -0.13, "parting_Si2–O3_Å": 1.72, "bonded": "Si to 3 Ru; O to 2 Ru"}, "top": {"eV_against_the_top_on_the_structures_mesh": 0.0, "parting_Si2–O3_Å": 2.12, "bonded": "Si to 3 Ru; O to 3 Ru"}, "after": {"eV_against_the_top_on_the_structures_mesh": -0.53, "parting_Si2–O3_Å": 3.18, "bonded": "Si to 3 Ru; O to 3 Ru"}}, "at_the_top": {"bonds_to_the_slab_Å": {"Si2–Ru(s)": [2.35, 2.51, 2.95], "O3–Ru(s)": [2.06, 2.07, 2.08]}, "own_bonds_Å": {"O1–Si2": 1.53, "Si2–O3": 2.12}, "bader_charge_e": -0.63, "bader_charges_e": {"O1": -1.36, "Si2": 1.72, "O3": -0.99}, "work_function_eV": {"clean": 5.3, "with_it": 6.4}, "d_band_centre_of_the_bonded_atoms_when_clean_eV": -1.46, "largest_move_of_a_slab_atom_Å": 0.11, "wavenumbers_cm-1": "173i 67 122 150 235 291 323 430 1162", "structure_Å": "O1 0.00 0.00 3.54; Si2 -0.08 0.16 2.02; O3 -2.00 -0.40 1.33; Ru(s) -2.02 1.21 0.07; Ru(s) -0.63 -1.29 0.05; Ru(s) 0.72 1.15 0.04; Ru(s) -3.41 -1.25 0.07"}}, "run_times": ["a search for a fragment's poses with the learned potential PET-MAD (67 atoms): 176 s on 16 vCPUs (AMD EPYC).", "a search for a step's saddles with the learned potential PET-MAD (67 atoms): 687 s on 16 vCPUs (AMD EPYC).", "rev-vdW-DF2 search for a saddle and its ends in our DFT code, with the learned potential PET-MAD choosing the steps (67 atoms): 367 s on 16 vCPUs (AMD EPYC).", "rev-vdW-DF2 relaxation of a slab in our DFT code (64 atoms): 29 s on 16 vCPUs (AMD EPYC).", "rev-vdW-DF2 single point on a slab in our DFT code, with a search for lower electronic states, 3 runs (64 to 67 atoms): 16 to 434 s each on 16 vCPUs (AMD EPYC, Intel Xeon).", "r²SCAN+rVV10 single point on a slab in our DFT code, with a search for lower electronic states, 2 runs (64 to 67 atoms): 130 to 284 s each on 16 vCPUs (AMD EPYC, Intel Xeon).", "optB88-vdW single point on a slab in our DFT code, with a search for lower electronic states, 2 runs (64 to 67 atoms): 32 to 138 s each on 16 vCPUs (AMD EPYC, Intel Xeon).", "RPBE single point on a slab in our DFT code, with a search for lower electronic states, 2 runs (64 to 67 atoms): 24 to 35 s each on 16 vCPUs (AMD EPYC).", "searches for saddles and their ends with a learned potential, and not DFT (67 atoms): 5 s on one shared H100.", "rev-vdW-DF2 force constants of an adsorbate by finite differences in our DFT code (67 atoms): 307 s on 16 vCPUs (Intel Xeon)."]}